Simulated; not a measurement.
{"formula": "Sc8As3Te4S", "space_group": "R-3m", "property": "relaxed structure and formation energy", "method": {"name": "r²SCAN", "program": "dft", "known_error": "On compounds other than oxides and halides in our tests, it missed measured formation enthalpies by 0.06 eV per atom and volumes by 1.6% on average. Its competing phases and elements may have used any of our builds. Put on one zero, their energies agreed within 0.13 meV per atom in nine of ten, but about one magnetic run in fifty ended in another state."}, "notes": ["A learned potential took the relaxation's first steps, and DFT finished it. No distortion of lower symmetry was looked for, except any that an order of spins or orbitals brings, so the crystal may be unstable against one.", "The values with spin–orbit coupling rest on a further run, with no atom moved. All the others leave it out.", "The hull is built from a list of measured and predicted phases of these elements, in the same method. Most of those were relaxed by a learned potential and then loosely by DFT, which in a few left the potential's cell as it was.", "In our tests the cohesive energies of 22 transition metals missed by 0.4 eV per atom on average, and a compound carries its elements' errors in proportion.", "The states at the Fermi level are averaged over about 0.1 eV.", "A label such as Sc1 counts that element's sites, in the structure's order.", "The formation energy is relative to hcp Sc (ferromagnetic in r²SCAN, unlike the real metal; the moments lower that metal by about 40 meV per Sc atom), black As (not its usual form), trigonal Te and orthorhombic S₈.", "Our list of phases has no other structure of this formula, so none was compared."], "values": {"formation_energy_eV_per_atom": -1.555, "energy_above_hull_meV_per_atom": 45, "cohesive_energy_eV_per_atom": 4.86, "band_gap_eV": 0.0, "states_at_fermi_level_per_eV_per_atom": 0.44, "unenhanced_sommerfeld_coefficient_mJ_per_K2_per_mol_of_atoms": 1.03, "density_g_per_cm3": 5.19, "volume_Å3_per_atom": 22.54, "magnetic_order": "none", "formation_energy_with_spin_orbit_eV_per_atom": -1.55, "band_gap_with_spin_orbit_eV": 0.0, "states_at_fermi_level_with_spin_orbit_per_eV_per_atom": 0.44, "dimensions_of_bonding": 3, "is_polar": false, "nearest_neighbours_Å": {"Sc–S": 2.65, "Sc–As": 2.69, "Sc–Te": 2.98}, "neighbours": {"Sc1": "3 As at 2.69 Å, 3 Te at 2.98 Å and 3 Sc at 3.64 Å [ScAs₃Te₃ octahedron, angles 83 to 95°]", "Sc2": "1 S at 2.65 Å, 2 As at 2.69 Å, 3 Te (2 at 2.98 and 1 at 3.01 Å) and 3 Sc (2 at 3.59 and 1 at 3.64 Å) [ScSAs₂Te₃ octahedron, angles 82 to 96°]", "As": "6 Sc at 2.69 Å", "Te1": "6 Sc at 3.01 Å", "Te2": "6 Sc at 2.98 Å", "S": "6 Sc at 2.65 Å"}, "lowest_mixture_of_other_formulas": [{"formula": "Sc2AsTe", "space_group": "P6_3/mmc", "share_of_atoms": 0.75, "formation_energy_eV_per_atom": -1.547, "structure_is_by_analogy": true}, {"formula": "Sc2TeS", "space_group": "P6_3/mmc", "share_of_atoms": 0.25, "formation_energy_eV_per_atom": -1.759, "structure_is_by_analogy": true}], "energy_above_that_mixture_meV_per_atom": 45}, "structure": {"cell": {"a": 7.907, "c": 19.982}, "sites": [["Sc", "6c", 0, 0, 0.2378], ["Sc", "18h", 0.1646, 0.8354, 0.5698], ["As", "9d", 0.5, 0, 0.5], ["Te", "3a", 0, 0, 0], ["Te", "9e", 0.5, 0, 0], ["S", "3b", 0, 0, 0.5]], "relaxed_in": "r²SCAN", "before_relaxation": {"source": "a calculated one from the Alexandria database", "space_group": "R-3m", "cell": {"a": 7.913, "c": 20.056}, "sites": [["Sc", "6c", 0, 0, 0.2379], ["Sc", "18h", 0.1642, 0.8358, 0.5697], ["As", "9d", 0.5, 0, 0.5], ["Te", "3a", 0, 0, 0], ["Te", "9e", 0.5, 0, 0], ["S", "3b", 0, 0, 0.5]]}}, "notes_on_the_results": {"notes": ["Through its 3 As and 3 Te, Sc1 shares edges with 12 Sc, and corners with 6 Sc (Sc–As/Te–Sc 180°). Through its 2 As, 3 Te and 1 S, Sc2 shares edges with 12 Sc, and corners with 6 Sc (Sc–S/As/Te–Sc 180°).", "No lower state came from starting with parallel or opposed spins. The first, coarse run had moments, which died in the relaxation."]}, "run_times": {"relaxation_and_ground_state": ["The learned potential PET-MAD, first guess at the structure, which DFT may not use (16 atoms): 15 s on 4 vCPUs (Intel Xeon).", "r²SCAN single point, 8 runs (16 atoms): from 14 s (98 k-points, light settings) to 39 s (98 k-points, spin-polarised, light settings) on 4 vCPUs, summing to 3.5 min.", "r²SCAN single point, 3 runs: from 11 s (32 atoms, 49 k-points, spin-polarised, light settings) to 21 s (16 atoms, 700 k-points) on 16 vCPUs (AMD EPYC), summing to 46 s.", "r²SCAN relaxation, 2 runs (16 atoms, 5×5×5 k-mesh, spin-polarised, 4 steps): 17 to 20 s each on 16 vCPUs (AMD EPYC).", "r²SCAN single point with band energies (16 atoms, 5×5×5 k-mesh, bands at 90 k-points): 20 s on 16 vCPUs (AMD EPYC).", "r²SCAN single point with density of states (16 atoms, 4×4×4 k-mesh, 8×8×8 k-mesh for the density of states): 12 s on 16 vCPUs (AMD EPYC).", "r²SCAN+SOC single point with density of states (16 atoms, 4×4×4 k-mesh, 8×8×8 k-mesh for the density of states): 39 s on 16 vCPUs (AMD EPYC).", "Together these used 56 vCPU-minutes."]}}